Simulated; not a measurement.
{"formula": "KLiPaSe3", "space_group": "P2_1/m", "property": "magnetic ground state among collinear orders", "method": {"name": "r²SCAN+rVV10", "program": "dft", "known_error": "On compounds of Ce, Yb and the actinides in our tests, it told rightly whether a magnet has a net moment or is an antiferromagnet in 29 of 41, and gave moments to 30 of 43 that have no magnetic order. Its competing phases and elements may have used any of our builds. Put on one zero, their energies agreed within 0.13 meV per atom in nine of ten, but about one magnetic run in fifty ended in another state."}, "notes": ["The moments are spins alone, and a site's is that within a sphere whose radius is about 0.4 of its atom's shortest bond.", "The values with spin–orbit coupling rest on a further run, with no atom moved and the spins started along c. All the others leave it out.", "Few compounds of Pa have been made, so a missing competing phase is likelier than usual.", "A partly filled 5f shell has several states in r²SCAN, and a calculation can end in one that is up to 0.1 eV per atom above the lowest, with another gap and another ranking of the magnetic orders.", "The moments on protactinium are the spins alone, without the orbital moment, which opposes the spin and is usually as large or larger. The real moments on protactinium, and their order, may be quite different, or they may vanish.", "The fillings of the 5f orbitals in these states weren't compared, so some of the difference between them may not be a coupling of the spins.", "r²SCAN puts the filled 5f levels of protactinium too high and the empty ones too low, so the real gap may be much wider than r²SCAN's.", "With spin–orbit coupling a gap in r²SCAN+rVV10 is usually too narrow, so it needn't be nearer the real one than the gap without."], "caution": "Some of these results are doubtful; see the notes after them.", "structure": {"cell": {"a": 8.949, "b": 4.264, "c": 9.323, "beta": 104.51}, "sites": [["K", "2e", 0.2002, 0.25, 0.2506], ["Li", "2e", 0.0796, 0.25, 0.5911], ["Pa", "2e", 0.6798, 0.25, 0.1598], ["Se", "2e", 0.1185, 0.25, 0.8715], ["Se", "2e", 0.543, 0.25, 0.8385], ["Se", "2e", 0.7923, 0.25, 0.4655]], "relaxed_in": "r²SCAN+rVV10", "starting_structure": "a calculated one from the Alexandria database"}, "values": {"magnetic_order": "antiferromagnetic", "kind_of_order_is_decided_in_this_method": true, "net_moment_μB_per_formula_unit": 0.0, "site_moments_μB": {"Pa": [0.95, -0.95]}, "with_spin_orbit": {"sizes_of_spin_moments_μB": {"Pa": 0.87}}, "without_it_on_the_same_k_points": {"sizes_of_spin_moments_μB": {"Pa": 0.95}}, "list_of_orders": [{"order": "the ground state's order (spins opposed in all of the Pa–Pa pairs at 4.17 Å, half at 4.32 Å, half at 7.45 Å and half at 7.70 Å)", "energy_meV_per_magnetic_atom": -92}, {"order": "parallel spins", "energy_meV_per_magnetic_atom": 0}, {"order": "spins opposed in none of the Pa–Pa pairs at 4.17 Å, none at 4.32 Å, all at 7.45 Å and none at 7.70 Å", "energy_meV_per_magnetic_atom": 0.1}, {"order": "spins opposed in none of the Pa–Pa pairs at 4.17 Å, none at 4.32 Å, all at 7.45 Å and all at 7.70 Å", "energy_meV_per_magnetic_atom": 0.1}]}, "ground_state": {"method": "r²SCAN+rVV10", "program": "dft", "energy_above_hull_meV_per_atom": 17}, "notes_on_the_results": {"notes": ["By their coarse meshes of k-points, the list's energies can be several meV off.", "Spins are opposed in all of the Pa–Pa pairs at 4.26 Å and in half at 4.36 Å. The spins form alternating (012) layers, 3.1 Å apart.", "This is the lowest state found from ten collinear starts. The list's distances and energies, per Pa, are from rougher runs with fewer k-points, on the structure relaxed from parallel spins. With the two compared states relaxed and with the full k-points, this state lies 114 meV per Pa below parallel spins. The list leaves out further states, from +0.2 up. In the list, the state at 0 is a metal.", "The ground state's band edges weren't searched for again with spin–orbit coupling, so its gap with that may be too wide."]}}